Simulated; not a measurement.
{"formula": "MnSb4S7", "space_group": "C2/m", "property": "dielectric response", "method": {"name": "r²SCAN+rVV10 finite displacements for the vibrations and the Born charges, by forces and Berry phases, and PBEsol+U (U = 3.9 eV on Mn) perturbation theory for the electronic permittivity, at 0 K, in its magnetic order and averaged over that order's domains", "program": "dft", "known_error": "In our tests on magnetic insulators, nearly all with a U, PBEsol's electronic permittivity on its own structures was typically 17% above the measured one (17 crystals, whose mean errors ran from 5 to 40%), and in CrN, where it stood in as it does here, both permittivities were about 35% above those of one measured film, but no tested crystal was made of layers or chains."}, "notes": ["The indices and the reflectance, at normal incidence, hold well below the gap and above the vibrations, and the polarisability is by Clausius and Mossotti's relation. A single permittivity is a mean over directions, and the single index and the reflectance follow from the mean electronic permittivity. The principal indices are listed lowest first, and the birefringence is their spread.", "Tensors have x along a and y in the plane of a and b, and a Born tensor is that of the atom at its site's listed position, with a row for each direction of the field. An element's sites are numbered in the structure's order.", "The listed frequencies are harmonic, at Γ and transverse, with each degenerate set given once, and a negative one is imaginary. Stability away from Γ wasn't calculated.", "The values leave out spin–orbit coupling.", "The remaining notes are on the crystal's structure and ground state.", "A non-collinear magnetic order, of which none was calculated, may be lower.", "Without a U, the gap in r²SCAN+rVV10 of a compound with moments on an open d shell can be several times too narrow.", "With spin–orbit coupling a gap in r²SCAN+rVV10 is usually too narrow, so it needn't be nearer the real one than the gap without.", "r²SCAN+rVV10 can choose the wrong magnetic order, or give one to a crystal that really has none."], "caution": "Some of these results are doubtful; see the notes after them.", "values": {"static_permittivity": null, "electronic_permittivity": 15.0, "ionic_permittivity": null, "refractive_index": 3.87, "principal_refractive_indices": [3.219, 3.87, 4.438], "birefringence": 1.22, "reflectance_below_the_gap": 0.348, "electronic_polarisability_Å3_per_formula_unit": 55.7, "static_permittivity_tensor": null, "electronic_permittivity_tensor": [[15.0, 0, 0.2], [0, 19.7, 0], [0.2, 0, 10.4]], "born_charges_e": [{"site": "Mn", "mean": 2.81, "tensor": [[3.9, 0, -0.97], [0, 2.82, 0], [-0.67, 0, 1.71]]}, {"site": "Sb1", "mean": 6.21, "tensor": [[6.83, 0, 2.05], [0, 8.37, 0], [0.43, 0, 3.44]]}, {"site": "Sb2", "mean": 4.41, "tensor": [[3.46, 0, -0.07], [0, 6.31, 0], [0.65, 0, 3.46]]}, {"site": "S1", "mean": -4.68, "tensor": [[-5.21, 0, 0.86], [0, -7.66, 0], [1.14, 0, -1.18]]}, {"site": "S2", "mean": -2.95, "tensor": [[-2.62, 0, -0.6], [0, -4.11, 0], [-1.17, 0, -2.13]]}, {"site": "S3", "mean": -3.89, "tensor": [[-4.13, 0, -1.1], [0, -5.07, 0], [0.14, 0, -2.48]]}, {"site": "S4", "mean": -2.84, "tensor": [[-2.88, 0, -0.23], [0, -3.09, 0], [-0.29, 0, -2.55]]}], "infrared_active_frequencies_cm-1": [-75, 22, 25, 51, 63, 81, 98, 118, 125, 145, 192, 219, 234, 250, 256, 276, 296, 323], "permittivity_that_each_adds": null, "other_optical_frequencies_cm-1": [39, 77, 78, 98, 106, 155, 178, 181, 187, 209, 216, 254, 264, 283, 303], "highest_polar_longitudinal_frequency_cm-1": 331}, "structure": {"cell": {"a": 12.664, "b": 3.867, "c": 11.954, "beta": 104.56}, "sites": [["Mn", "2a", 0, 0, 0], ["Sb", "4i", 0.1232, 0, 0.4339], ["Sb", "4i", 0.3255, 0, 0.1546], ["S", "2d", 0, 0.5, 0.5], ["S", "4i", 0.0314, 0, 0.8047], ["S", "4i", 0.2545, 0, 0.6334], ["S", "4i", 0.3513, 0, 0.9545]], "relaxed_in": "r²SCAN+rVV10", "starting_structure": "a calculated one, made by putting other elements into a structure from the Materials Project or the Crystallography Open Database and relaxing it with the learned potential PET-OMat"}, "ground_state": {"method": "r²SCAN+rVV10", "program": "dft", "energy_above_hull_meV_per_atom": 21, "magnetic_order": "antiferromagnetic"}, "notes_on_the_results": {"notes": ["Perturbation theory here doesn't take r²SCAN with spin, so the electronic permittivity is PBEsol+U's, on the same structure. HSE06 gave no electronic permittivity. The response to a field didn't converge with the k-points of our usual mesh, and no finer one was run. So PBEsol stood in for HSE06, with a U of 3.9 eV on Mn. In our tests PBEsol+U's value was 8 to 34% above HSE06's in seven magnets, and 81% in one with a narrow gap, so it doesn't compare well with another crystal's in HSE06.", "Light that passes straight through the layers has indices of 3.868 and 4.438, which differ by 0.570.", "The static permittivity is too unsure to count as a result. A vibration at Γ is imaginary, at 75i cm⁻¹, so in r²SCAN+rVV10 the crystal would distort, unless zero-point motion or heat holds it. The ions' response holds only at a minimum. Moving the atoms along the vibration at 75i cm⁻¹ would lower the space group to C2. From the electrons and the real vibrations alone, the static permittivity would be 64.2 along b, and from 25.0 to 125 in the plane of a and c, with a mean of 71.5. That leaves out a polar vibration that came out imaginary or at zero, so a real crystal's value may be far higher for a field along that vibration's dipole.", "The lowest optical vibration's kinetic energy is 72% S and 28% Sb, and the highest one's 81% S and 17% Sb.", "By site, the lowest vibration's kinetic energy is 43% S3, 29% S1 and 28% Sb1.", "With so narrow a gap the electronic permittivity can be far off.", "The structure's symmetry forbids piezoelectricity.", "For comparison, the crystal was relaxed again and calculated wholly in PBEsol, with a U of 3.9 eV on Mn, without dispersion forces. Its volume there is 3.0% smaller. Its gap on the k-mesh is then 0.61 eV. That gives a mean electronic permittivity of 16.64 and a static one of 187, with the lowest vibration at 19 cm⁻¹. That relaxation, and any run in PBEsol with phonons or Berry phases, count in this record's times, but not in its values.", "A separate calculation in HSE06, on the structure that is given, and free to go on to a finer k-mesh, gave a mean electronic permittivity of 12.12."]}, "run_times": {"this_property": ["r²SCAN+rVV10 finite-difference Γ-point phonons with their ground state (24 atoms, 48 k-points, spin-polarised): 31 min on 16 vCPUs (Intel Xeon).", "r²SCAN+rVV10 single point with Berry-phase polarisation, 37 runs (24 atoms, 90 k-points, spin-polarised): 50 s to 2.5 min each on 16 vCPUs, summing to 64 min.", "HSE06 single point (24 atoms, 18 k-points, spin-polarised): 2.3 min on 16 vCPUs (Intel Xeon).", "HSE06 DFPT permittivity and Born charges with their ground state (24 atoms, 18 k-points, spin-polarised): 1.7 h on 32 vCPUs (Intel Xeon).", "PBEsol+U single point, 3 runs (24 atoms, spin-polarised): from 10 s (24 k-points) to 39 s (80 k-points) on 16 vCPUs (AMD EPYC), summing to 70 s.", "PBEsol+U single point with band energies, 6 runs (24 atoms, spin-polarised): from 21 s (80 k-points, bands at 30 k-points) to 1.8 min (80 k-points, bands at 146 k-points) on 16 vCPUs, summing to 4.8 min.", "PBEsol+U DFPT permittivity and Born charges with their ground state (24 atoms, 80 k-points, 168-point k-mesh for the density and further k-points of its own for the field's response, spin-polarised): 15 min on 32 vCPUs (Intel Xeon).", "PBEsol+U relaxation, 2 runs (24 atoms, spin-polarised): 28 s (90 k-points, 2 steps) and 48 s (40 k-points, 9 steps) on 16 vCPUs (AMD EPYC).", "PBEsol+U DFPT Γ-point phonons, permittivity and Born charges with their ground state (24 atoms, 90 k-points, further k-points of its own for the field's response, spin-polarised): 29 min on 16 vCPUs (Intel Xeon).", "PBEsol+U DFPT Γ-point phonons with their ground state (24 atoms, 315 k-points, spin-polarised): 46 min on 16 vCPUs (Intel Xeon).", "Together these used 110 vCPU-hours."]}}